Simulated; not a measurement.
{"fragment": "CH3CCH3", "formula": "C3H6", "face": "Al₃Ti(110)", "about": "Part of a network of reactions for the thermal atomic layer deposition of Al3Ti on itself. The slab was cut from the crystal at rev-vdW-DF2's lattice (a = 3.833, c = 8.610 Å), and is 8.1 Å thick, with its lowest 57% of atoms held and Al outermost. In rev-vdW-DF2 it had the lowest surface energy of 23 endings of 9 low-index faces that aren't polar, each in its smallest cell, at chemical potentials midway between those of the film's equilibria with its two neighbouring solids. In rev-vdW-DF2's tests of this slab with Cl, CO and an adatom, a finer k-mesh than the energies' moved an energy of adsorption by up to 0.03 eV (1.9%), a wider cell (where the site was the same) by 0.007 eV (0.5%), and more held layers by 0.07 eV (4.5%), where the percentages are of those energies' mean size.", "method": "Plane-wave PAW DFT. rev-vdW-DF2 made the structures and vibrations, from starts that learned potentials proposed, and r²SCAN+rVV10, optB88-vdW and RPBE are single points on those structures. optB88-vdW is close kin to rev-vdW-DF2, so their agreement shows little, and RPBE has no dispersion, so it binds large fragments too weakly. A star marks what is adsorbed. Each fragment is alone in its cell on a clean face, where a film that grows is crowded and rough. Energies are electronic, with no zero-point energy unless they say so. The slab is Al66Ti18, with its lowest 48 atoms held, in a cell of 1.40 nm² by 25 Å, with a dipole correction. Its k-mesh is 2×2 shifted for structures and 3×3 shifted for energies, which are extrapolated from a Gaussian smearing of 0.2 eV. Each energy had a search for lower electronic states. rev-vdW-DF2's also tested for a magnet, and the other methods have spin only where it found one. Free molecules and solids were relaxed in rev-vdW-DF2 too, in cells and meshes of their own, and each method has one cutoff for them and the slab. Atoms count as bonded within 1.22 times the sum of their covalent radii plus 0.1 Å, and hollows of different stacking aren't told apart. Wavenumbers are with the slab held still, so by the reduced mass the stretch of a bond to one of its atoms is too low, by up to about half where that atom is much the lighter.", "search": "The learned potential PET-MAD relaxed 112 starts, which were made by docking it at random sites. It then tried 64 changes to the lowest. Another learned potential relaxed 144 more starts. DFT relaxed 2 of the proposed structures.", "known_errors": ["Against 9 binding energies of H, O and small molecules on Ru, Rh and Ir, derived from measurements, the mean absolute error was 0.33 eV (29% of the mean size) in rev-vdW-DF2, 0.49 (43%) in r²SCAN+rVV10, 0.33 (29%) in optB88-vdW and 0.29 (25%) in RPBE. In rev-vdW-DF2, all of them were too strong. RPBE's error is mostly that of NH₃ and two alkanes, which it binds too weakly or not at all. In rev-vdW-DF2, 7 differences between them of over 0.2 eV (0.61 on average) were 25% off, and 100% had the right sign. So rev-vdW-DF2 missed our pass mark (0.2 eV and 25%, with differences under 50% off and 85% right in sign). Trends between faces are barely tested. No measured case had a halogen, a precursor or a large ligand, or was on Mo or a compound.", "A random 75 early fragments were searched again, about three times as hard and from another seed. In rev-vdW-DF2 that found a state over 0.1 eV lower (3% of a mean formation energy) in 6 of them, by at most 0.8 eV. The larger ones among them had had about 50 to 65 starts on PET-MAD, where later ones have 112."], "formation_energy_eV": {"reaction": "3 CH4(g) → CH3CCH3* + 3 H2(g)", "rev-vdW-DF2": 2.35, "r²SCAN+rVV10": 2.69, "optB88-vdW": 2.26, "RPBE": 3.24, "range": "0.98 eV, 37% of their mean size (0.43 eV without RPBE)", "signs": "agree"}, "in_rev-vdW-DF2": {"bonded": "C to 2 Al", "bonds_to_the_slab_Å": {"C5–Al(s)": [2.02, 2.02]}, "own_bonds_Å": {"C1–H2": 1.11, "C1–H3": 1.1, "C1–H4": 1.11, "C1–C5": 1.53, "C5–C6": 1.53, "C6–H7": 1.11, "C6–H8": 1.1, "C6–H9": 1.11}, "bader_charge_e": -1.37, "bader_charges_e": {"C1": 0.02, "H2": -0.02, "H3": -0.03, "H4": -0.02, "C5": -1.27, "C6": 0.02, "H7": -0.02, "H8": -0.03, "H9": -0.02}, "work_function_eV": {"clean": 4.3, "with_it": 4.33}, "largest_move_of_a_slab_atom_Å": 0.21, "wavenumbers_cm-1": "85 125 138 218 225 230 242 409 432 858 933 972 1016 1061 1125 1338 1357 1409 1424 1427 1440 2871 2875 2910 2917 2951 2966", "poses_and_their_eV_above_it_on_the_structures_mesh": [["C to 2 Al", 0.0], ["C to 2 Al and 1 Ti", 0.93]], "structure_Å": "C1 0.00 0.00 2.52; H2 0.89 -0.01 3.18; H3 0.00 -0.96 1.97; H4 -0.89 0.00 3.18; C5 0.00 1.23 1.60; C6 0.00 2.51 2.45; H7 0.89 2.55 3.11; H8 0.00 3.43 1.85; H9 -0.89 2.55 3.11; Al(s) -1.42 1.13 0.17; Al(s) 1.42 1.13 0.17"}, "run_times": ["a search for a fragment's poses with the learned potential PET-MAD (93 atoms): 1,080 s on 16 vCPUs (Intel Xeon).", "relaxations with a learned potential, and not DFT (93 atoms): 15 s on one shared H100.", "rev-vdW-DF2 relaxation of a slab, 3 runs (84 to 93 atoms): 22 to 53 s each on 16 vCPUs (AMD EPYC).", "rev-vdW-DF2 single point on a slab, with a search for lower electronic states, 3 runs (84 to 93 atoms): 16 to 230 s each on 16 vCPUs (AMD EPYC).", "r²SCAN+rVV10 single point on a slab, with a search for lower electronic states, 2 runs (84 to 93 atoms): 87 to 176 s each on 16 vCPUs (AMD EPYC, Intel Xeon).", "optB88-vdW single point on a slab, with a search for lower electronic states, 2 runs (84 to 93 atoms): 23 to 164 s each on 16 vCPUs (AMD EPYC, Intel Xeon).", "RPBE single point on a slab, with a search for lower electronic states, 2 runs (84 to 93 atoms): 21 to 131 s each on 16 vCPUs (AMD EPYC, Intel Xeon).", "rev-vdW-DF2 force constants of an adsorbate by finite differences in the DFT code, 2 runs (93 atoms): 431 to 928 s each on 16 vCPUs (AMD EPYC, Intel Xeon)."]}